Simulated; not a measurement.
{"formula": "CuAl2O4", "space_group": "Fd-3m", "property": "magnetic order and moments", "units": {"net spin moment": "μB per formula unit", "spin moment of Cu": "μB"}, "notes": ["An atom's calculated moment is the spin within a sphere whose radius is about 0.4 of its shortest bond. That isn't what is measured: in an ionic crystal it leaves out part of the ion's spin, a tenth in one test. So no difference from a measured moment is worked out.", "A ground state's magnetic order is among collinear orders.", "A ground state's net spin moment is of the spins alone.", "A ground state's spin moment of Cu is of the spin within an atomic sphere.", "A hybrid's magnetic order is among a few collinear orders from r²SCAN's search.", "The starting structure is a calculated one from the Materials Project, with 14 atoms in the primitive cell.", "It is calculated as a normal spinel, with all the Cu on the tetrahedral sites. Real samples are partly inverted.", "The ground states with a U are in r²SCAN+U (U = 3 eV on Cu).", "Each ground state has the lowest of a few collinear magnetic orders, which needn't be the real crystal's.", "A method without structure_from relaxed the crystal itself. Its time sums all of its runs on this crystal, with any search of magnetic orders. A method with structure_from starts from that ground state, whose runs its time leaves out, and so does one with relaxed_again_from, which then relaxes the crystal by its own method. Runs on elements and free atoms, which many crystals share, are mostly left out too. Machines differ, so like runs' times can differ severalfold. K-points are counted before symmetry."], "notes_on_several_methods": [{"methods": ["LDA", "AM05", "BLYP", "PBE", "PBEsol", "revPBE", "RPBE", "BEEF-vdW", "optB86b-vdW", "optB88-vdW", "PBE+D3", "rev-vdW-DF2", "revPBE+D3", "rVV10", "vdW-DF-cx", "vdW-DF2", "vdW-DF3-opt2", "revTPSS", "r²SCAN in ABINIT 10.8.3"], "note": "The ground state's runs didn't search the filling of the open d or f shell, so a state of lower energy, perhaps with a gap, may have been missed."}], "calculated": {"the local density approximation": [{"method": "LDA", "program": "our DFT code", "values": {"magnetic order": "ferromagnetic", "net spin moment": 1.0, "spin moment of Cu": 0.61}, "vCPU_hours": 0.33, "longest_run": "Our DFT code, LDA single point (14 atoms, 9×9×9 k-mesh, spin-polarised): 26 s on 4 vCPUs (Intel Xeon)"}], "GGAs": [{"method": "AM05", "program": "VASP 6.6.1", "values": {"magnetic order": "ferromagnetic", "net spin moment": 1.0, "spin moment of Cu": 0.61}}, {"method": "BLYP", "program": "our DFT code", "values": {"magnetic order": "ferromagnetic", "net spin moment": 1.0, "spin moment of Cu": 0.61}, "vCPU_hours": 0.55, "longest_run": "Our DFT code, BLYP single point (56 atoms, 32 k-points, spin-polarised, light settings): 52 s on 16 vCPUs (Intel Xeon)"}, {"method": "PBE", "program": "VASP 6.6.1", "values": {"magnetic order": "ferromagnetic", "net spin moment": 1.0, "spin moment of Cu": 0.62}}, {"method": "PBE", "program": "our DFT code", "values": {"magnetic order": "ferromagnetic", "net spin moment": 1.0, "spin moment of Cu": 0.62}, "vCPU_hours": 0.36, "longest_run": "Our DFT code, PBE single point (14 atoms, 9×9×9 k-mesh, spin-polarised): 35 s on 4 vCPUs (Intel Xeon)"}, {"method": "PBEsol", "program": "our DFT code", "values": {"magnetic order": "ferromagnetic", "net spin moment": 1.0, "spin moment of Cu": 0.62}, "vCPU_hours": 0.41, "longest_run": "Our DFT code, PBEsol single point (28 atoms, 108 k-points, spin-polarised, light settings): 38 s on 4 vCPUs (Intel Xeon)"}, {"method": "PBEsol", "program": "VASP 6.6.1", "values": {"magnetic order": "ferromagnetic", "net spin moment": 1.0, "spin moment of Cu": 0.62}}, {"method": "revPBE", "program": "our DFT code", "values": {"magnetic order": "ferromagnetic", "net spin moment": 1.0, "spin moment of Cu": 0.62}, "vCPU_hours": 0.38, "longest_run": "Our DFT code, revPBE single point (14 atoms, 9×9×9 k-mesh, spin-polarised): 40 s on 4 vCPUs (Intel Xeon)"}, {"method": "RPBE", "program": "our DFT code", "values": {"magnetic order": "ferromagnetic", "net spin moment": 1.0, "spin moment of Cu": 0.62}, "vCPU_hours": 0.3, "longest_run": "Our DFT code, RPBE single point (14 atoms, 9×9×9 k-mesh, spin-polarised): 45 s on 4 vCPUs (Intel Xeon)"}], "GGAs with dispersion forces": [{"method": "BEEF-vdW", "program": "VASP 6.6.1", "values": {"magnetic order": "ferromagnetic", "net spin moment": 1.0, "spin moment of Cu": 0.61}}, {"method": "optB86b-vdW", "program": "VASP 6.6.1", "values": {"magnetic order": "ferromagnetic", "net spin moment": 1.0, "spin moment of Cu": 0.62}}, {"method": "optB88-vdW", "program": "VASP 6.6.1", "values": {"magnetic order": "ferromagnetic", "net spin moment": 1.0, "spin moment of Cu": 0.61}}, {"method": "PBE+D3", "program": "our DFT code", "values": {"magnetic order": "ferromagnetic", "net spin moment": 1.0, "spin moment of Cu": 0.62}, "vCPU_hours": 0.3, "longest_run": "Our DFT code, PBE+D3 single point (14 atoms, 9×9×9 k-mesh, spin-polarised): 27 s on 4 vCPUs (Intel Xeon)"}, {"method": "rev-vdW-DF2", "program": "VASP 6.6.1", "values": {"magnetic order": "ferromagnetic", "net spin moment": 1.0, "spin moment of Cu": 0.61}}, {"method": "revPBE+D3", "program": "our DFT code", "values": {"magnetic order": "ferromagnetic", "net spin moment": 1.0, "spin moment of Cu": 0.63}, "vCPU_hours": 0.48, "longest_run": "Our DFT code, revPBE+D3 single point (14 atoms, 9×9×9 k-mesh, spin-polarised): 36 s on 4 vCPUs (Intel Xeon)"}, {"method": "rVV10", "program": "VASP 6.6.1", "values": {"magnetic order": "ferromagnetic", "net spin moment": 1.0, "spin moment of Cu": 0.62}}, {"method": "vdW-DF-cx", "program": "VASP 6.6.1", "values": {"magnetic order": "ferromagnetic", "net spin moment": 1.0, "spin moment of Cu": 0.62}}, {"method": "vdW-DF2", "program": "VASP 6.6.1", "values": {"magnetic order": "ferromagnetic", "net spin moment": 1.0, "spin moment of Cu": 0.6}}, {"method": "vdW-DF3-opt2", "program": "VASP 6.6.1", "values": {"magnetic order": "ferromagnetic", "net spin moment": 1.0, "spin moment of Cu": 0.61}}], "meta-GGAs": [{"method": "LAK", "program": "VASP 6.6.1", "qualified_as": {"magnetic order": "undecided"}, "values": {"magnetic order": "ferromagnetic", "net spin moment": 1.0, "spin moment of Cu": 0.73}}, {"method": "MS2", "program": "VASP 6.6.1", "qualified_as": {"net spin moment": "in its own antiferromagnetic order"}, "values": {"magnetic order": "antiferromagnetic", "net spin moment": 0.0, "spin moment of Cu": 0.71}}, {"method": "revTPSS", "program": "VASP 6.6.1", "values": {"magnetic order": "ferromagnetic", "net spin moment": 1.0, "spin moment of Cu": 0.64}}, {"method": "r²SCAN", "program": "our DFT code", "qualified_as": {"magnetic order": "undecided", "net spin moment": "in its own antiferromagnetic order"}, "caution": "Some of these results are doubtful; see the notes after them.", "values": {"magnetic order": "antiferromagnetic", "net spin moment": 0.0, "spin moment of Cu": 0.68}, "vCPU_hours": 1.1, "longest_run": "Our DFT code, r²SCAN single point (14 atoms, 5×5×5 k-mesh, spin-polarised, light settings): 27 s on 4 vCPUs (AMD EPYC)", "notes_on_the_results": {"notes": ["The order that is lowest in the list has no final run to set against this one, so the pattern of the opposed spins is in doubt."]}}, {"method": "r²SCAN", "program": "VASP 6.6.1", "qualified_as": {"magnetic order": "its energy against the other sort of order wasn't established", "net spin moment": "in its own antiferromagnetic order"}, "values": {"magnetic order": "antiferromagnetic", "net spin moment": 0.0, "spin moment of Cu": 0.69}}, {"method": "r²SCAN", "program": "ABINIT 10.8.3", "qualified_as": {"magnetic order": "undecided", "net spin moment": "in its own antiferromagnetic order"}, "values": {"magnetic order": "antiferromagnetic", "net spin moment": 0.0, "spin moment of Cu": 0.68}}, {"method": "r²SCAN+D3", "program": "our DFT code", "qualified_as": {"magnetic order": "its energy against the other sort of order wasn't established", "net spin moment": "in its own antiferromagnetic order"}, "values": {"magnetic order": "antiferromagnetic", "net spin moment": 0.0, "spin moment of Cu": 0.69}, "vCPU_hours": 2.8, "longest_run": "Our DFT code, r²SCAN+D3 relaxation (56 atoms, 180 k-points, spin-polarised, 5 steps): 1.9 min on 16 vCPUs (AMD EPYC)"}, {"method": "r²SCAN+D4", "program": "our DFT code", "qualified_as": {"magnetic order": "its energy against the other sort of order wasn't established", "net spin moment": "in its own antiferromagnetic order"}, "values": {"magnetic order": "antiferromagnetic", "net spin moment": 0.0, "spin moment of Cu": 0.69}, "vCPU_hours": 3.5, "longest_run": "Our DFT code, r²SCAN+D4 relaxation (56 atoms, 80 k-points, spin-polarised, 11 steps): 2.9 min on 16 vCPUs (AMD EPYC)"}, {"method": "r²SCAN+rVV10", "program": "our DFT code", "qualified_as": {"magnetic order": "its energy against the other sort of order wasn't established", "net spin moment": "in its own antiferromagnetic order"}, "values": {"magnetic order": "antiferromagnetic", "net spin moment": 0.0, "spin moment of Cu": 0.69}, "vCPU_hours": 3.0, "longest_run": "Our DFT code, r²SCAN+rVV10 relaxation (56 atoms, 80 k-points, spin-polarised, 5 steps): 2.0 min on 16 vCPUs (Intel Xeon)"}, {"method": "SCAN", "program": "VASP 6.6.1", "qualified_as": {"magnetic order": "undecided", "net spin moment": "in its own antiferromagnetic order"}, "values": {"magnetic order": "antiferromagnetic", "net spin moment": 0.0, "spin moment of Cu": 0.7}}], "functionals with a Hubbard U": [{"method": "r²SCAN+U", "program": "our DFT code", "qualified_as": {"net spin moment": "in its own antiferromagnetic order"}, "values": {"magnetic order": "antiferromagnetic", "net spin moment": 0.0, "spin moment of Cu": 0.75}, "vCPU_hours": 0.87, "longest_run": "Our DFT code, r²SCAN+U relaxation (14 atoms, 5×5×5 k-mesh, spin-polarised, 11 steps): 1.8 min on 4 vCPUs (Intel Xeon Platinum 8488C)"}], "hybrid functionals": [{"method": "B3LYP", "program": "our DFT code", "qualified_as": {"net spin moment": "in its own antiferromagnetic order"}, "values": {"magnetic order": "antiferromagnetic", "net spin moment": 0.0, "spin moment of Cu": 0.75}, "vCPU_hours": 3.7, "longest_run": "Our DFT code, B3LYP relaxation (28 atoms, 32 k-points, spin-polarised, 8 steps): 2.0 min on 16 vCPUs (AMD EPYC)"}, {"method": "HSE06", "program": "our DFT code", "qualified_as": {"net spin moment": "in its own antiferromagnetic order"}, "values": {"magnetic order": "antiferromagnetic", "net spin moment": 0.0, "spin moment of Cu": 0.78}, "vCPU_hours": 3.6, "longest_run": "Our DFT code, HSE06 single point (28 atoms, 32 k-points, spin-polarised): 2.6 min on 16 vCPUs (Intel Xeon)"}, {"method": "HSE06+D3", "program": "our DFT code", "qualified_as": {"net spin moment": "in its own antiferromagnetic order"}, "values": {"magnetic order": "antiferromagnetic", "net spin moment": 0.0, "spin moment of Cu": 0.78}, "vCPU_hours": 3.7, "longest_run": "Our DFT code, HSE06+D3 relaxation (28 atoms, 32 k-points, spin-polarised, 7 steps): 2.7 min on 16 vCPUs (AMD EPYC)"}, {"method": "HSEsol", "program": "our DFT code", "qualified_as": {"net spin moment": "in its own antiferromagnetic order"}, "values": {"magnetic order": "antiferromagnetic", "net spin moment": 0.0, "spin moment of Cu": 0.77}, "vCPU_hours": 5.7, "longest_run": "Our DFT code, HSEsol relaxation (28 atoms, 32 k-points, spin-polarised, 5 steps): 7.0 min on 16 vCPUs (AMD EPYC)"}, {"method": "PBE0", "program": "our DFT code", "qualified_as": {"net spin moment": "in its own antiferromagnetic order"}, "values": {"magnetic order": "antiferromagnetic", "net spin moment": 0.0, "spin moment of Cu": 0.78}, "vCPU_hours": 3.7, "longest_run": "Our DFT code, PBE0 single point (28 atoms, 32 k-points, spin-polarised): 2.2 min on 16 vCPUs (Intel Xeon)"}, {"method": "r²SCAN0", "program": "our DFT code", "qualified_as": {"net spin moment": "in its own antiferromagnetic order"}, "values": {"magnetic order": "antiferromagnetic", "net spin moment": 0.0, "spin moment of Cu": 0.82}, "vCPU_hours": 5.2, "longest_run": "Our DFT code, r²SCAN0 relaxation (14 atoms, 4×4×4 k-mesh, spin-polarised, 5 steps): 5.0 min on 16 vCPUs (AMD EPYC)"}, {"method": "r²SCANh", "program": "our DFT code", "qualified_as": {"net spin moment": "in its own antiferromagnetic order"}, "values": {"magnetic order": "antiferromagnetic", "net spin moment": 0.0, "spin moment of Cu": 0.75}, "vCPU_hours": 5.3, "longest_run": "Our DFT code, r²SCANh relaxation (28 atoms, 32 k-points, spin-polarised, 5 steps): 6.9 min on 16 vCPUs (AMD EPYC)"}]}, "without_a_value": [{"methods": ["r²SCAN-L in VASP"], "why": "Our set-up doesn't run it."}, {"methods": ["OFR2 in VASP"], "why": "Our set-up doesn't run it."}], "notes_on_the_results": {"notes_on_several_methods": [{"methods": ["MS2", "revTPSS", "r²SCAN in VASP 6.6.1", "r²SCAN+D3", "r²SCAN+D4", "r²SCAN+rVV10", "r²SCAN+U"], "note": "Its relaxed structure has space group I4_1/amd."}]}}